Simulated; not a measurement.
{"formula": "V3(P2O7)2", "space_group": "P2_1/c", "property": "magnetic ground state among collinear orders", "method": {"name": "r²SCAN+U (U = 1 eV on V)", "program": "dft", "known_error": "On oxides and halides with a U in our tests, it told rightly whether a magnet has a net moment or is an antiferromagnet in 158 of 184, missed measured ordered moments by 0.3 μB on average, and gave an order to 10 of 11 that really have none. Its competing phases and elements may have used any of our builds. Put on one zero, their energies agreed within 0.13 meV per atom in nine of ten, but about one magnetic run in fifty ended in another state."}, "notes": ["The moments are spins alone, and a site's is that within a sphere whose radius is about 0.4 of its atom's shortest bond.", "A label such as V1 counts that element's sites, in the structure's order."], "caution": "Some of these results are doubtful; see the notes after them.", "values": {"magnetic_order": "antiferromagnetic", "kind_of_order_is_decided_in_this_method": false, "net_moment_μB_per_formula_unit": 0.0, "site_moments_μB": {"V1": [1.95, -1.95], "V2": [1.68, -1.68]}, "list_of_orders": [{"order": "the ground state's order (spins opposed in all of the V1–V2 pairs at 3.20 Å, none at 4.75 Å, all of the V2–V2 pairs at 5.07 Å and none at 5.12 Å)", "energy_meV_per_magnetic_atom": -2.3}, {"order": "parallel spins", "energy_meV_per_magnetic_atom": 0}, {"order": "spins opposed in all of the V1–V2 pairs at 3.20 Å, none at 4.75 Å, all of the V2–V2 pairs at 5.07 Å and all at 5.12 Å", "energy_meV_per_magnetic_atom": 0.4}]}, "structure": {"cell": {"a": 7.228, "b": 7.833, "c": 9.396, "beta": 110.88}, "sites": [["V", "2a", 0, 0, 0], ["V", "4e", 0.1888, 0.1289, 0.5279], ["P", "4e", 0.1203, 0.7119, 0.8049], ["P", "4e", 0.402, 0.0521, 0.2949], ["O", "4e", -0.0025, 0.7143, 0.6334], ["O", "4e", 0.0382, 0.5807, 0.8915], ["O", "4e", 0.1475, 0.6187, 0.3809], ["O", "4e", 0.2695, 0.1219, 0.1383], ["O", "4e", 0.3243, 0.6384, 0.8067], ["O", "4e", 0.3706, 0.1574, 0.4196], ["O", "4e", 0.3833, 0.5231, 0.1823]], "relaxed_in": "r²SCAN+U (U = 1 eV on V)", "starting_structure": "a calculated one from the Materials Project"}, "ground_state": {"method": "r²SCAN+U", "program": "dft", "energy_above_hull_meV_per_atom": 27}, "notes_on_the_results": {"notes": ["By their coarse meshes of k-points, the list's energies can be several meV off.", "The magnetic order is undecided, since the lowest states are too close to rank with confidence. One of them has a net moment of 1.8 μB per formula unit, and the values are for another. Spins are opposed in all of the V1–V2 pairs at 3.18 Å and in none of the V2–V2 pairs at 3.28 Å. The spins form (010) layers 1.0 to 1.9 Å apart, three up and three down.", "This is the lowest state found from 19 collinear starts. The list's distances and energies, per V, are from rougher runs with fewer k-points, on the structure relaxed from parallel spins. With the two compared states relaxed and with the full k-points, this state lies 3.5 meV per V below parallel spins. The list leaves out further states, from +1.0 up.", "The electrons with a U may settle in several states, and this is the lowest that a search found in this cell.", "The ground state's Fermi level lies less than 0.1 eV above a gap of about 0.6 eV, with 2 electrons between them for every 42 atoms, and about 0.2 eV below a gap of about 1.9 eV, with 4 holes between them for every 42 atoms.", "The crystal comes out as a metal with its U, which suits insulators: a U favours moments, and an order of charges or orbitals that would open a gap can be missed."]}}